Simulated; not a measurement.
{"material": "amorphous Si₅₉Mg₄₁ oxide", "family": "silicate glasses and oxynitrides", "design": {"base": "Si", "second": "Mg", "second_percent": 41, "third": null, "third_percent": 0, "fourth": null, "fourth_percent": 0, "nitrogen": 0}, "nominal_atomic_percent": {"Mg": 15.83, "O": 61.39, "Si": 22.78}, "method": "One cell of this glass, which learned potentials quenched from the melt and DFT then relaxed. One cell's values scatter about the glass's. Springs kept the hot anions from pairing. So fast a quench leaves more disorder than a real glass has, and the composition may really crystallise or unmix. VASP then calculated the cells in r²SCAN+rVV10 at one k-point, without spin. A learned potential proposes how the ions follow a strain or a field, and directions in which it slides are pinned. That can leave one cell's modulus a fifth too high. The moduli are Voigt's averages, an upper bound. Neighbours are counted within 1.32 times the cation's usual distance to its three nearest anions, and their means are over the cations. The mean bond length averages each kind of bond's median. The formation energy is from the elements' crystals and molecules, with no correction. The electrons' responses are plain r²SCAN's. The spectrum is of independent electrons on a finer mesh, with the empty bands raised by HSE06's shift. Tauc's line is fitted where α is 30,000 to 200,000 per cm, and no gap is given where it ends well below the cells' lowest transitions. The index is at 633 nm, from ε∞ in a finite field, with that spectrum's dispersion.", "check_against_measurements": {"summary": "Against measurements on dense films and bulk glasses of oxides and oxynitrides, this method's mean error, and its root-mean-square error in a change, were: density 1% low and 5% (45 cases); Young's modulus 18% low and 21% (29 cases); index 1% high and 3% (34 cases); dielectric constant κ 3% low and 37% (76 cases); Tauc gap 13% low and 23% (31 cases, and 1 with no value). Over amorphous materials of all sorts, they were 1% high and 2% for 50 bond lengths, and 1% high and 13% for 53 coordination numbers. No formation energy or thermal conductivity was compared.", "properties": {"density": {"bar": "met", "least_change_taken_as_resolved": "12%"}, "Young's modulus": {"bar": "missed, with an error in a change of 21% (23% among films), against a bar of 11% and 64% for predicting no change", "least_change_taken_as_resolved": "26%"}, "refractive index": {"bar": "missed, with an error in a change of 4.1% among films, against a bar of 3.5% and 19% for predicting no change", "least_change_taken_as_resolved": "7%"}, "dielectric constant κ": {"bar": "missed, with an error in a change of 37% (45% among films), against a bar of 15% and 90% for predicting no change", "least_change_taken_as_resolved": "45%"}, "Tauc gap": {"bar": "missed, with an error in a change of 23%, against a bar of 9% and 39% for predicting no change", "least_change_taken_as_resolved": "26%"}, "mean bond length": {"bar": "missed, with an error in a change of 2.7% among films, against a bar of 2% and 22% for predicting no change", "least_change_taken_as_resolved": "4%"}, "mean coordination number": {"bar": "missed, with an error in a change of 13% (15% among films), against a bar of 10% and 69% for predicting no change", "least_change_taken_as_resolved": "17%"}}}, "atoms_in_the_cell": {"Mg": 16, "O": 62, "Si": 23}, "density_g_per_cm3": 2.724, "youngs_modulus_gpa": 95.915, "mean_coordination": 4.359, "mean_bond_length_angstrom": 1.807, "formation_energy_ev_per_atom": -2.988, "bulk_modulus_gpa": 68.406, "shear_modulus_gpa": 37.872, "failures": [], "structure_from_the_learned_potential": {"cubic_cell_side_angstrom": 10.75, "positions_angstrom": {"Mg": [[2.659, 9.925, 6.488], [10.735, 0.825, 4.255], [8.908, 9.106, 4.697], [2.752, 1.697, 4.906], [2.487, 8.1, 1.452], [8.367, 6.885, 2.866], [6.703, 4.53, 1.164], [4.822, 4.82, 7.829], [5.203, 7.448, 10.553], [0.85, 7.059, 7.229], [9.395, 8.743, 8.778], [9.834, 4.615, 7.891], [9.862, 9.336, 1.748], [3.752, 10.091, 3.585], [1.977, 4.084, 7.815], [6.956, 2.96, 9.054]], "O": [[8.12, 9.027, 2.771], [1.78, 1.407, 9.39], [9.983, 7.353, 1.813], [0.35, 3.481, 8.86], [8.556, 1.361, 0.802], [7.043, 0.849, 9.622], [3.4, 5.004, 6.554], [3.553, 5.287, 10.587], [3.582, 2.833, 0.872], [5.5, 4.939, 2.716], [1.564, 9.452, 0.328], [4.184, 3.601, 4.52], [6.241, 3.615, 7.326], [6.973, 6.268, 0.279], [5.605, 9.301, 10.156], [1.63, 8.283, 5.87], [5.116, 0.732, 0.791], [7.706, 7.494, 8.887], [0.964, 2.545, 4.773], [5.302, 6.559, 8.642], [10.626, 9.021, 3.892], [6.956, 6.627, 6.581], [8.331, 2.208, 6.838], [3.039, 7.769, 9.881], [0.628, 8.44, 8.719], [10.208, 4.724, 4.084], [3.607, 3.493, 8.846], [9.091, 0.291, 5.189], [1.761, 10.61, 4.793], [9.64, 6.434, 10.181], [9.057, 9.738, 10.504], [8.503, 4.656, 6.234], [1.97, 4.947, 4.299], [10.501, 0.349, 2.341], [8.772, 7.083, 4.775], [5.721, 3.702, 10.408], [0.577, 4.608, 6.479], [4.355, 10.009, 5.5], [1.719, 5.867, 8.623], [4.247, 7.118, 1.641], [5.719, 2.523, 2.5], [9.725, 1.29, 9.269], [6.612, 0.466, 6.36], [4.171, 6.328, 4.324], [0.281, 2.248, 0.542], [8.149, 4.921, 2.445], [9.594, 2.672, 2.749], [8.136, 4.668, 9.147], [3.537, 1.211, 3.034], [6.814, 9.136, 4.91], [8.707, 10.169, 7.604], [5.366, 9.683, 2.713], [2.679, 9.979, 8.493], [10.488, 4.777, 1.406], [2.881, 1.269, 6.93], [6.376, 7.278, 3.152], [9.642, 6.675, 7.25], [1.365, 6.533, 0.501], [6.81, 3.408, 4.726], [2.449, 8.641, 3.281], [5.847, 8.866, 7.35], [4.533, 0.895, 9.069]], "Si": [[1.865, 9.011, 9.582], [5.552, 0.115, 10.109], [1.359, 9.004, 4.42], [5.593, 3.588, 3.694], [9.963, 1.622, 1.577], [6.387, 7.441, 7.861], [4.088, 3.732, 10.366], [4.966, 6.502, 2.92], [8.05, 6.142, 9.833], [5.847, 9.831, 6.044], [9.592, 4.276, 2.672], [0.697, 4.137, 4.946], [0.343, 2.119, 9.681], [2.398, 6.255, 9.991], [3.415, 5.045, 4.973], [10.525, 6.271, 0.796], [8.597, 0.481, 10.165], [4.416, 1.753, 1.8], [8.265, 0.544, 6.557], [8.507, 6.324, 6.136], [6.597, 8.934, 3.27], [7.404, 3.438, 6.244], [3.018, 0.896, 8.487]]}}, "structure_relaxed_by_dft": {"cubic_cell_side_angstrom": 10.731, "positions_angstrom": {"Mg": [[2.639, 9.915, 6.482], [10.718, 0.831, 4.257], [8.885, 9.097, 4.681], [2.75, 1.694, 4.9], [2.482, 8.08, 1.449], [8.348, 6.884, 2.852], [6.696, 4.524, 1.15], [4.802, 4.803, 7.832], [5.196, 7.427, 10.54], [0.858, 7.041, 7.213], [9.391, 8.703, 8.756], [9.828, 4.622, 7.892], [9.853, 9.308, 1.75], [3.727, 10.071, 3.578], [1.972, 4.065, 7.793], [6.947, 2.939, 9.035]], "O": [[8.1, 9.018, 2.748], [1.785, 1.402, 9.388], [9.97, 7.329, 1.81], [0.352, 3.482, 8.856], [8.538, 1.343, 0.795], [7.038, 0.836, 9.598], [3.386, 4.994, 6.553], [3.566, 5.281, 10.552], [3.564, 2.845, 0.895], [5.491, 4.924, 2.706], [1.575, 9.444, 0.335], [4.182, 3.599, 4.519], [6.224, 3.611, 7.318], [6.957, 6.265, 0.281], [5.603, 9.274, 10.132], [1.629, 8.264, 5.868], [5.089, 0.736, 0.771], [7.685, 7.482, 8.865], [0.964, 2.549, 4.765], [5.283, 6.544, 8.631], [10.597, 8.984, 3.877], [6.937, 6.621, 6.565], [8.325, 2.209, 6.85], [3.041, 7.76, 9.859], [0.639, 8.43, 8.697], [10.187, 4.728, 4.069], [3.586, 3.457, 8.837], [9.086, 0.29, 5.193], [1.747, 10.585, 4.782], [9.625, 6.427, 10.151], [9.055, 9.697, 10.485], [8.495, 4.653, 6.232], [1.972, 4.948, 4.281], [10.478, 0.339, 2.351], [8.747, 7.076, 4.76], [5.713, 3.682, 10.389], [0.572, 4.613, 6.466], [4.337, 10.025, 5.486], [1.717, 5.849, 8.599], [4.23, 7.094, 1.633], [5.711, 2.495, 2.508], [9.72, 1.279, 9.25], [6.608, 0.477, 6.364], [4.183, 6.322, 4.333], [0.278, 2.242, 0.554], [8.125, 4.921, 2.439], [9.556, 2.664, 2.752], [8.124, 4.652, 9.135], [3.516, 1.206, 3.035], [6.794, 9.146, 4.888], [8.694, 10.145, 7.609], [5.335, 9.673, 2.694], [2.686, 9.974, 8.479], [10.461, 4.753, 1.388], [2.86, 1.281, 6.911], [6.362, 7.272, 3.142], [9.625, 6.682, 7.245], [1.369, 6.515, 0.492], [6.813, 3.397, 4.718], [2.445, 8.61, 3.277], [5.821, 8.856, 7.329], [4.547, 0.895, 9.028]], "Si": [[1.874, 9.004, 9.564], [5.548, 0.11, 10.08], [1.348, 8.972, 4.412], [5.59, 3.576, 3.689], [9.937, 1.612, 1.584], [6.362, 7.434, 7.845], [4.079, 3.718, 10.355], [4.957, 6.489, 2.914], [8.031, 6.134, 9.81], [5.829, 9.831, 6.032], [9.566, 4.268, 2.664], [0.695, 4.142, 4.932], [0.35, 2.115, 9.673], [2.403, 6.244, 9.962], [3.413, 5.04, 4.971], [10.51, 6.251, 0.785], [8.591, 0.46, 10.137], [4.399, 1.745, 1.8], [8.261, 0.547, 6.563], [8.493, 6.321, 6.127], [6.575, 8.933, 3.249], [7.396, 3.435, 6.242], [3.023, 0.915, 8.47]]}}, "run_times": ["melt and quench on the learned potential PET-MAD-S 1.6, 6 runs (101 atoms): 4,513 to 4,778 s each on 4 vCPUs (AMD EPYC).", "r²SCAN+rVV10 relaxation in VASP, 6 runs (101 atoms): 191 to 428 s each on 16 vCPUs (AMD EPYC, Intel Xeon).", "r²SCAN response to a field in VASP, 4 runs (101 atoms): 885 to 1,220 s each on 16 vCPUs (AMD EPYC).", "r²SCAN+rVV10 force constants in VASP, 4 runs (101 atoms): 427 to 846 s each on 16 vCPUs (AMD EPYC, Intel Xeon).", "r²SCAN+rVV10 elastic constants in VASP, 6 runs (101 atoms): 568 to 738 s each on 16 vCPUs (AMD EPYC, Intel Xeon).", "HSE06 levels in VASP, 4 runs (101 atoms): 90 to 158 s each on 16 vCPUs (AMD EPYC, Intel Xeon).", "r²SCAN optical spectrum in VASP, 4 runs (101 atoms): 460 to 612 s each on 16 vCPUs (AMD EPYC, Intel Xeon).", "r²SCAN response to a field in VASP (again, by damped steps, as the Born charges had missed their sum rule) (101 atoms): 1,626 s on 16 vCPUs (AMD EPYC)."]}